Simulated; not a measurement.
{"film": "amorphous In–Ga–Zn oxide (In:Ga:Zn = 1:1:4)", "defect": "one added H", "method": "Plane-wave PAW DFT in VASP 6.6.1, with the potentials In_d, Ga_d_GW, Zn, O and H, at 450 eV, in a periodic amorphous cell of about 72 metal atoms, made self-consistent at the one k-point (¼, ¼, ¼). Each run begins with a rough one in PBEsol, which in a charged cell gives a BRMIX warning, as it starts from neutral atoms. Every run is a single point at a structure that r²SCAN relaxed in our DFT code, in a cell that a learned potential had quenched. A defect's structure is a minimum from a search about one site. It needn't be the lowest there, nor its charge the stable one. The cell has one defect for about 100 O, and a uniform background cancels any charge. Its O are matched to the perfect film's by the least movement, which also names any vacant site, and a distance from the defect is from the nearest of that site and its H. r²SCAN and LAK are meta-GGAs, and HSE06 is a screened hybrid. A quadrupole coupling, as NMR sees it, is C_Q = eQV_zz/h, where V_zz is the largest principal value in size of the electric field gradient at the nucleus, with the atoms at rest and no spin. η is that tensor's asymmetry, from 0 to 1, and near 1 the sign of C_Q means little. Q is 2.85783 for ²H, −25.58 for ¹⁷O, 772 for ¹¹⁵In, 107 for ⁷¹Ga and 122 for ⁶⁷Zn, in mb (Pyykkö, Mol. Phys. 116, 1328, 2018), the last good to 8%. The cores are frozen, so their polarisation is left out. The atoms described are any H, any hydroxyl's O, the nearest metal to any H on metal and, where electrons are trapped, the nearby metal or pair of metals whose spheres gain most s electrons in r²SCAN. Beside an H, those must also match the metals that hold the electrons in our DFT code. If that leaves no O or no metal, the most changed one is added, which is that within 4 Å whose 1s level the defect moves most, up or down. In, Ga and Zn count as bonded to O within 2.65, 2.35 and 2.5 Å, and to H within 2.45, 2.2 and 2.25, and H to O within 1.3.", "film's_making": "The film is modelled by 6 cubic, periodic and stoichiometric cells of 156 atoms, with no surface and no hydrogen of their own. A learned potential cooled each from a melt, at 10 K/ps from 1,900 to 700 K, at no pressure. 2 more of this film's cells were dropped for beginning to crystallise. r²SCAN relaxed the cells to zero pressure, though a cube keeps a shear stress of about 1 GPa, and aged them: it put a vacancy (neutral, and +2) or a proton at each O, or a hydride beside each metal atom, relaxed, undid that and relaxed again, and kept any form that was over 0.04 eV lower with no O–O or metal–metal bond. A wider search can still find lower ones. A sputtered or ALD film isn't made so, and its structure may differ.", "known_errors": "Against PySCF's r²SCAN with all electrons in 11 small molecules, the gradients at In, Ga and Zn were on average 10 to 12% too small with the usual potentials, and 2 to 4% with semicore ones, which free the next s and p shells. With either they were about 4% too small at O, and 3% too large at H. In four cells of amorphous InGaZnO₄, semicore potentials raised In's by 10%, Ga's by 9% and Zn's by 4%. No value here is corrected for that. In five defects' cells with the usual potentials, a cutoff of 600 eV or four k-points moved an element's in r²SCAN by under 1% on average. No larger cell was tried, and no second code has repeated a film.", "lab_check": "Against seven measured couplings of Zn, Ga and O in crystalline oxides and hydroxides, r²SCAN's median miss was 20%, which misses our bar of 15%, LAK's 20% and HSE06's 18%. r²SCAN's were 20 to 26% too small at three Ga, 43% at the one Zn, and up to 17% too large at three O. With semicore potentials, which we tried afterwards, its median miss was 18%. We found none at In or H, or in a film.", "series": "Quadrupole couplings: added H atoms in amorphous In–Ga–Zn oxide (In:Ga:Zn = 1:1:4)", "cell": {"name": "cell 1, site 80", "atoms_with_no_defect": "In12 Ga12 Zn48 O84", "side_Å": 12.49, "film's_density_g/cm³": 5.7}, "charge": "−1", "hydrogen_is": "a hydroxyl", "atoms_within_4_Å_of_the_defect_or_described_below,_by_their_numbers_in_this_cell,_xyz_in_Å": "H 156: 0.00 0.00 0.00; O 134: -0.38 -0.53 -0.72; Zn 30: -1.87 0.82 -1.16; O 82: 2.49 -0.53 -0.61; In 3: 1.19 -0.25 -2.34; Ga 22: 2.42 -0.17 1.26; O 80: 2.03 1.66 0.91; In 4: -1.66 -2.23 0.24; Ga 15: -2.01 1.69 1.02; O 95: -0.96 -1.83 2.31; O 101: 1.29 0.17 2.98; O 143: 1.64 1.82 -2.15; Zn 43: 2.03 -2.57 -0.47; O 119: 0.12 -3.31 -0.09; O 140: -0.91 1.90 2.58; O 98: 2.44 -2.13 1.42; O 93: -1.36 2.39 -2.32; In 9: -0.85 -0.05 3.51; O 77: 1.31 -2.46 -2.42; Zn 69: 0.91 -2.56 2.49; Zn 48: 2.98 2.07 -0.74; In 7: 1.16 2.43 2.62; Ga 16: 0.36 3.09 -2.13; O 92: -1.82 -2.56 -2.10; O 114: -0.20 -0.29 -3.89; O 121: -3.06 0.12 -2.45; O 124: -3.32 0.80 1.97", "about_this_form": ["In r²SCAN this form's highest filled level lies over the conduction edge or within 0.3 eV of it, so in a larger cell the band may take its electrons.", "Its H is bonded as at charge +1, and metals nearby trap the two further electrons. Except in Ga-rich films with no In, such forms nearly always lie over their site's form at +1 in HSE06, even with the Fermi level at the conduction edge."], "nuclei": [{"nucleus": "²H of atom 156", "is": "a hydroxyl's H", "neighbours_(and_how_many_O_each_metal_has)": "nearest O at 0.968 and 2.62 Å; its O has Zn at 2.06 Å (3 O), In at 2.27 Å (6 O), In at 2.34 Å (6 O)", "C_Q_MHz": {"r²SCAN": 0.295, "LAK": 0.295, "HSE06": 0.297}, "η": {"r²SCAN": 0.02, "LAK": 0.02, "HSE06": 0.02}}, {"nucleus": "¹⁷O of atom 134", "is": "a hydroxyl's O", "neighbours_(and_how_many_O_each_metal_has)": "Zn at 2.06 Å (3 O), In at 2.27 Å (6 O), In at 2.34 Å (6 O); H at 0.968 Å", "from_the_defect_Å": 0.97, "in_the_perfect_film": "Ga at 1.87 Å (4 O), Zn at 1.96 Å (4 O), In at 2.15 Å (5 O)", "moved_from_there_Å": 1.22, "in_the_perfect_film_in_r²SCAN": {"C_Q_MHz": 5.23, "η": 0.58}, "C_Q_MHz": {"r²SCAN": -6.34, "LAK": -6.74, "HSE06": -6.34}, "η": {"r²SCAN": 0.57, "LAK": 0.54, "HSE06": 0.63}}, {"nucleus": "⁷¹Ga of atom 15", "is": "a metal with a share of the trapped electrons", "neighbours": "O at 1.84, 1.92 and 1.95 Å; nearest metal Zn at 2.35 Å", "from_the_defect_Å": 2.82, "in_the_perfect_film": "O at 1.82, 1.87, 1.87 and 1.90 Å; nearest metal Zn at 3.13 Å", "moved_from_there_Å": 0.27, "s_electrons_gained_in_r²SCAN": 0.15, "in_the_perfect_film_in_r²SCAN": {"C_Q_MHz": 7.4, "η": 0.49}, "C_Q_MHz": {"r²SCAN": -23.9, "LAK": -25.3, "HSE06": -25.7}, "η": {"r²SCAN": 0.39, "LAK": 0.38, "HSE06": 0.38}}, {"nucleus": "⁶⁷Zn of atom 30", "is": "a metal with a share of the trapped electrons", "neighbours": "O at 1.89, 2.02 and 2.06 Å; nearest metal Ga at 2.35 Å", "from_the_defect_Å": 2.35, "in_the_perfect_film": "O at 1.89, 1.96, 1.97 and 2.01 Å; nearest metal Zn at 2.85 Å", "moved_from_there_Å": 1.1, "s_electrons_gained_in_r²SCAN": 0.1, "in_the_perfect_film_in_r²SCAN": {"C_Q_MHz": 12.7, "η": 0.1}, "C_Q_MHz": {"r²SCAN": -28.4, "LAK": -29.2, "HSE06": -30.4}, "η": {"r²SCAN": 0.33, "LAK": 0.32, "HSE06": 0.3}}], "other_atoms_within_4_Å": {"columns": "the atom (and its neighbours), its distance from the defect in Å, C_Q in MHz in the perfect film in r²SCAN, the same here in r²SCAN, LAK and HSE06, and η here in r²SCAN", "rows": ["O 82 (InGaZn2) 2.62 2.56 2.21 2.15 2.28 0.75", "In 3 (6 O, was 5 O) 2.64 327 222 221 233 0.56", "Ga 22 (5 O) 2.74 21.6 21.4 21.5 22.2 0.36", "O 80 (InGaZn) 2.77 4.99 4.61 4.23 4.87 0.52", "In 4 (6 O, was 5 O) 2.79 -198 -291 -290 -309 0.71", "O 95 (In2Zn2) 3.09 2.13 2.19 2.01 2.38 0.24", "O 101 (In3Ga) 3.26 -1.81 -1.91 -1.83 -2.01 0.62", "O 143 (InGaZn) 3.26 3.84 4.42 4.04 4.63 0.55", "Zn 43 (5 O) 3.31 -20.5 -17.0 -17.2 -17.2 0.13", "O 119 (InZn3) 3.32 -3.16 -2.75 -2.61 -2.89 0.34", "O 140 (In2Ga) 3.33 3.84 3.08 2.85 3.34 0.56", "O 98 (GaZn3) 3.53 1.69 1.94 1.96 1.95 0.26", "O 93 (GaZn3) 3.60 1.61 2.73 2.61 2.81 0.71", "In 9 (5 O) 3.62 210 230 226 243 0.13", "O 77 (InGaZn2) 3.69 -1.83 -1.80 -1.71 -1.90 0.57", "Zn 69 (4 O) 3.69 20.1 23.5 23.8 23.9 0.48", "Zn 48 (4 O) 3.70 16.6 20.1 20.3 20.3 0.57", "In 7 (5 O) 3.75 -206 -222 -221 -238 0.59", "Ga 16 (4 O) 3.77 12.9 -14.0 -14.1 -14.6 0.93", "O 92 (InZn3) 3.78 2.38 3.08 2.89 3.18 0.34", "O 114 (InZn2) 3.91 6.10 4.92 4.54 5.13 0.28", "O 121 (GaZn3) 3.92 -3.57 3.38 -3.24 -3.48 0.98", "O 124 (In2Ga) 3.95 4.22 3.76 3.44 3.95 0.59"]}, "run_times": ["r²SCAN ground state, with core levels and field gradients, in VASP, 2 runs (156 to 157 atoms): 537 to 739 s each on 16 vCPUs (AMD EPYC, Intel Xeon).", "LAK ground state, with core levels and field gradients, in VASP (157 atoms): 599 s on 16 vCPUs (Intel Xeon).", "HSE06 ground state, with core levels and field gradients, in VASP (157 atoms): 3,858 s on 16 vCPUs (AMD EPYC)."]}